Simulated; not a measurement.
{"formula": "Ni2RuIr2", "space_group": "Immm", "property": "Mössbauer parameters", "of": {"nucleus": "193Ir"}, "method": {"name": "r²SCAN", "program": "dft", "known_error": "These runs use the DFT code's usual PAW data, as the ground state did."}, "notes": ["The hyperfine field rests on the calculated magnetic order, leaves out its orbital and dipolar parts, which can be as large, and isn't given as a value. It has hardly been tested at this nucleus, and may be several times off.", "Spin–orbit coupling is left out, which can move the gradients at and beside Ir. In our tests it moved some heavy elements' by next to nothing, and Bi's in Bi₂Se₃ by over half.", "The gradients are those of the magnetic state, whose order, uneven filling of the orbitals or slight distortion can give a site a gradient or an asymmetry that the structure's symmetry forbids.", "Where the asymmetry is near 1, the signs and Vzz's axis say little.", "The remaining notes are on the crystal's structure and ground state.", "r²SCAN can give a metal moments that are too large, or that the real one lacks, and can choose the wrong order."], "structure": {"cell": {"a": 2.664, "b": 3.703, "c": 12.927}, "sites": [["Ni", "4i", 0, 0, 0.2028], ["Ru", "2a", 0, 0, 0], ["Ir", "4i", 0, 0, 0.3955]], "relaxed_in": "r²SCAN", "starting_structure": "a calculated one from the Alexandria database"}, "values": {"sites": {"Ir": {"isomer_shift_mm_per_s": 0.85, "quadrupole_splitting_mm_per_s": -1.09, "Vzz_1e21_V_per_m2": -6.27, "asymmetry": 0.91, "Vzz_axis": "along a (towards a neighbouring Ir)", "contact_hyperfine_field_T": null}}}, "ground_state": {"method": "r²SCAN", "program": "dft", "energy_above_hull_meV_per_atom": 59, "magnetic_order": "ferromagnetic"}, "notes_on_the_results": {"notes": ["The parameters are for atoms at rest. Velocities are for the γ ray of 73 keV. The splitting has the sign of eQVzz, for the ground level's tabulated quadrupole moment Q of +751 mb (Stone, IAEA, INDC(NDS)-0833, 2021).", "At Ir the calculation gives a contact hyperfine field of −15.1 T, counted as positive along the crystal's net spin moment.", "By Löwdin's projections in the DFT code, Ir's d orbitals hold 7.91 electrons, and dxy + dx²−y² − (dxz + dyz)/2 − dz² is +0.04, with z along the axis of Vzz. These counts move charge from anions to cations, so they compare only between sites with like neighbours, and to about 0.03 electron. A positive imbalance makes Vzz more positive, but uneven p orbitals, which aren't counted, often outweigh it.", "The isomer shift is against Ir metal, from the density at the nucleus by a straight line that is fitted to the measured shifts of 7 sites. So few sites make the known error itself unsure, and five of them are complex ions, which we calculated in salts of our own choice."]}, "run_times": {"this_property": ["r²SCAN single point with electric field gradients (5 atoms, 7,500 k-points, spin-polarised): 51 s on 16 vCPUs (Intel Xeon).", "r²SCAN single point with electric field gradients on a coarser k-mesh as a check (5 atoms, 3,125 k-points, spin-polarised): 4.1 min on 4 vCPUs (Intel Xeon).", "r²SCAN single point (5 atoms, 1,600 k-points, spin-polarised): 1.8 min on 4 vCPUs (Intel Xeon).", "Together these used 37 vCPU-minutes."]}}